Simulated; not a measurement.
{"formula": "C20H24Cl6Sn2", "space_group": "P-1", "property": "electric field gradients and quadrupole couplings", "method": {"name": "r²SCAN+rVV10", "program": "dft", "known_error": "In our tests on 74 crystals, 83 quadrupole couplings of various elements lay typically 10% from the measured ones, and within 25% four times in five, though small ones can be far off."}, "notes": ["The gradients are for atoms at rest. Vzz is the tensor's principal value of largest size. A coupling is the size of eQVzz/h, for the isotope's tabulated quadrupole moment Q (Stone, IAEA, INDC(NDS)-0833, 2021). A site's number counts its element's sites in the structure's order.", "Spin–orbit coupling is left out, which can move the gradients at and beside Sn. In our tests it moved some heavy elements' by next to nothing, and Bi's in Bi₂Se₃ by over half.", "Our tests had no ²H. Where water or a CH₃, NH₃ or NH₄ group turns, a measured coupling is an average, and can be far smaller.", "The remaining notes are on the crystal's structure and ground state.", "In a crystal of molecules, the gap in r²SCAN+rVV10 was typically 35 to 45% narrower than by G₀W₀ in our tests."], "caution": "Some of these results are doubtful; see the notes after them.", "values": {"sites": {"Sn": {"Vzz_1e21_V_per_m2": -24.0, "asymmetry": 0.18}, "C1": {"Vzz_1e21_V_per_m2": 2.35, "asymmetry": 0.19}, "C2": {"Vzz_1e21_V_per_m2": 2.53, "asymmetry": 0.43}, "C3": {"Vzz_1e21_V_per_m2": 2.98, "asymmetry": 0.08}, "C4": {"Vzz_1e21_V_per_m2": 2.89, "asymmetry": 0.12}, "C5": {"Vzz_1e21_V_per_m2": 1.07, "asymmetry": 0.66}, "C6": {"Vzz_1e21_V_per_m2": 2.83, "asymmetry": 0.17}, "C7": {"Vzz_1e21_V_per_m2": 2.94, "asymmetry": 0.07}, "C8": {"Vzz_1e21_V_per_m2": -0.63, "asymmetry": 0.48}, "C9": {"Vzz_1e21_V_per_m2": -0.46, "asymmetry": 0.96}, "C10": {"Vzz_1e21_V_per_m2": 2.97, "asymmetry": 0.31}, "H1": {"Vzz_1e21_V_per_m2": 2.72, "asymmetry": 0.02, "isotope": "2H", "quadrupole_coupling_size_MHz": 0.188, "highest_NQR_line_MHz": 0.142}, "H2": {"Vzz_1e21_V_per_m2": 2.91, "asymmetry": 0.07, "isotope": "2H", "quadrupole_coupling_size_MHz": 0.201, "highest_NQR_line_MHz": 0.155}, "H3": {"Vzz_1e21_V_per_m2": 2.76, "asymmetry": 0.03, "isotope": "2H", "quadrupole_coupling_size_MHz": 0.191, "highest_NQR_line_MHz": 0.144}, "H4": {"Vzz_1e21_V_per_m2": 2.89, "asymmetry": 0.07, "isotope": "2H", "quadrupole_coupling_size_MHz": 0.2, "highest_NQR_line_MHz": 0.154}, "H5": {"Vzz_1e21_V_per_m2": 2.71, "asymmetry": 0.04, "isotope": "2H", "quadrupole_coupling_size_MHz": 0.187, "highest_NQR_line_MHz": 0.142}, "H6": {"Vzz_1e21_V_per_m2": 2.68, "asymmetry": 0.03, "isotope": "2H", "quadrupole_coupling_size_MHz": 0.185, "highest_NQR_line_MHz": 0.14}, "H7": {"Vzz_1e21_V_per_m2": 2.72, "asymmetry": 0.02, "isotope": "2H", "quadrupole_coupling_size_MHz": 0.188, "highest_NQR_line_MHz": 0.142}, "H8": {"Vzz_1e21_V_per_m2": 2.69, "asymmetry": 0.03, "isotope": "2H", "quadrupole_coupling_size_MHz": 0.186, "highest_NQR_line_MHz": 0.141}, "H9": {"Vzz_1e21_V_per_m2": 2.85, "asymmetry": 0.07, "isotope": "2H", "quadrupole_coupling_size_MHz": 0.197, "highest_NQR_line_MHz": 0.151}, "H10": {"Vzz_1e21_V_per_m2": 2.64, "asymmetry": 0.02, "isotope": "2H", "quadrupole_coupling_size_MHz": 0.182, "highest_NQR_line_MHz": 0.138}, "H11": {"Vzz_1e21_V_per_m2": 2.83, "asymmetry": 0.07, "isotope": "2H", "quadrupole_coupling_size_MHz": 0.195, "highest_NQR_line_MHz": 0.15}, "H12": {"Vzz_1e21_V_per_m2": 2.74, "asymmetry": 0.02, "isotope": "2H", "quadrupole_coupling_size_MHz": 0.19, "highest_NQR_line_MHz": 0.143}, "Cl1": {"Vzz_1e21_V_per_m2": 21.0, "asymmetry": 0.04, "Vzz_axis": "towards a neighbouring Sn", "isotope": "35Cl", "quadrupole_coupling_size_MHz": 41.5, "highest_NQR_line_MHz": 20.7}, "Cl2": {"Vzz_1e21_V_per_m2": 21.3, "asymmetry": 0.04, "Vzz_axis": "towards a neighbouring Sn", "isotope": "35Cl", "quadrupole_coupling_size_MHz": 42.0, "highest_NQR_line_MHz": 21.0}, "Cl3": {"Vzz_1e21_V_per_m2": 18.9, "asymmetry": 0.06, "Vzz_axis": "towards a neighbouring Sn", "isotope": "35Cl", "quadrupole_coupling_size_MHz": 37.3, "highest_NQR_line_MHz": 18.6}}}, "structure": {"cell": {"a": 6.505, "b": 8.864, "c": 10.469, "alpha": 90.12, "beta": 88.5, "gamma": 80.72}, "sites": [["Sn", "2i", 0.0715, 0.0879, 0.2174], ["C", "2i", 0.0263, 0.3039, 0.1217], ["C", "2i", 0.0905, 0.5072, 0.5397], ["C", "2i", 0.1723, 0.3909, 0.6233], ["C", "2i", 0.1905, 0.6362, 0.5337], ["C", "2i", 0.2194, 0.3321, 0.0463], ["C", "2i", 0.3453, 0.4017, 0.6956], ["C", "2i", 0.3632, 0.647, 0.6062], ["C", "2i", 0.3658, 0.4588, 0.2359], ["C", "2i", 0.4089, 0.3418, 0.1269], ["C", "2i", 0.4446, 0.5296, 0.6883], ["H", "2i", -0.0274, 0.3896, 0.1952], ["H", "2i", 0.1036, 0.2881, 0.6317], ["H", "2i", 0.1029, 0.7072, 0.9401], ["H", "2i", 0.1375, 0.7295, 0.4697], ["H", "2i", 0.1771, 0.4402, -0.0048], ["H", "2i", 0.2601, 0.244, 0.9725], ["H", "2i", 0.246, 0.4268, 0.301], ["H", "2i", 0.3026, 0.5712, 0.1974], ["H", "2i", 0.4066, 0.3073, 0.7569], ["H", "2i", 0.4689, 0.2289, 0.166], ["H", "2i", 0.4392, 0.7468, 0.5959], ["H", "2i", 0.4661, 0.629, 0.9359], ["Cl", "2i", 0.2293, 0.0204, 0.7507], ["Cl", "2i", 0.2437, 0.0554, 0.4101], ["Cl", "2i", 0.2805, 0.9044, 0.0868]], "relaxed_in": "r²SCAN+rVV10", "starting_structure": "a measured one from the Crystallography Open Database"}, "ground_state": {"method": "r²SCAN+rVV10", "program": "dft", "energy_above_hull_meV_per_atom": 88, "magnetic_order": "none"}, "notes_on_the_results": {"notes": ["By Löwdin's projections, Cl1's p orbital along the axis of Vzz holds 1.56 electrons, and the two across it 1.92 each on average; Cl2's p orbital along the axis of Vzz holds 1.56 electrons, and the two across it 1.92 each on average; Cl3's p orbital along the axis of Vzz holds 1.59 electrons, and the two across it 1.93 each on average. These counts move charge from anions to cations, so they compare only between sites with like neighbours, and to about 0.03 electron. In our tests such counts followed large changes of a gradient, but not always those of about 10%.", "Where the asymmetry is near 1, Vzz's sign and axis say little.", "The remaining notes are on the crystal's structure and ground state.", "The crystal's relaxation moved far from the starting structure."]}, "run_times": {"this_property": ["r²SCAN+rVV10 single point with electric field gradients (52 atoms, 72 k-points): 23 s on 16 vCPUs (Intel Xeon).", "r²SCAN+rVV10 single point (52 atoms, 72 k-points): 45 s on 16 vCPUs (Intel Xeon).", "Together these used 18 vCPU-minutes."]}}